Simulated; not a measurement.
{"formula": "Sr3Rh7Ga2", "space_group": "R-3m", "property": "orbital make-up of the electronic states", "method": {"name": "r²SCAN, with Löwdin's projections of the states", "program": "our DFT code", "known_error": "In our tests on 61 crystals, our DFT code and VASP agreed within 0.05 eV on a centre and 1 point on a share nine times in ten, but another choice of orbitals often changes a share by 10 to 60% of itself, and typically moves a centre by 0.1 eV, or by 0.3 for an early metal's d and 0.7 for a metal's p."}, "notes": ["Our DFT code projects the states on free atoms' orbitals, made orthogonal by Löwdin's method, and our own script averages over energy, so counts and shares are approximate.", "A shell's centre is the mean energy of the middle 80% of its filled states, over all its element's atoms, and its marks are the means around their 10% and 90% points. Its count includes its share of the bonds, so a formally empty shell has one too.", "Energies are from the Fermi level, and states are counted down to −12 eV, or −17 for Ga 4s and Ga 4p. A shell may have gaps between its marks, so its centre is a mean and needn't be a level. Weight in a distant band can pull a mark far out, and the centre too.", "Densities of states are of both spins, and are converged to about 5%, except beside narrow peaks and in dips. Those at the Fermi level are averaged over about 0.1 eV, so beside a steep edge they take in its tail.", "The rest of the states lies in shells that aren't named, such as most elements' outer s, or in no orbital, as between the atoms. Most metals' empty p shells aren't projected on, so their neighbours' counts and shares take in part of that weight.", "The empty d shell of Sr is projected on for the shares, and not for the counts.", "The d shell of Sr is wide enough to take in part of the neighbours' states, so its weight at the Fermi level can be too high."], "structure": {"cell": {"a": 5.547, "c": 24.59}, "sites": [["Sr", "3a", 0, 0, 0], ["Sr", "6c", 0, 0, 0.14], ["Rh", "3b", 0, 0, 0.5], ["Rh", "18h", 0.166, 0.834, 0.2538], ["Ga", "6c", 0, 0, 0.3346]], "relaxed_in": "r²SCAN", "starting_structure": "a calculated one from the Alexandria database"}, "values": {"filled_shells": {"Rh 4d": {"electrons_per_atom": 8.5, "centre_eV": -2.06, "lower_mark_eV": -3.8, "upper_mark_eV": -0.6}, "Ga 4s": {"electrons_per_atom": 1.2, "centre_eV": -6.78, "lower_mark_eV": -8.3, "upper_mark_eV": -2.1}, "Ga 4p": {"electrons_per_atom": 2.1, "centre_eV": -3.21, "lower_mark_eV": -5.6, "upper_mark_eV": -1.0}}, "states_at_the_fermi_level_per_eV_per_atom": 0.35, "mean_states_per_eV_per_atom_in_ranges_from_the_fermi_level": {"−1.5 to 0 eV": 1.35, "−0.3 to 0 eV": 0.66, "0 to 0.3 eV": 0.41, "0 to 1.5 eV": 0.47}, "shares_at_the_fermi_level_percent": {"Rh 4d": 80, "Sr 4d": 7, "Ga 4p": 6, "Ga 4s": 1, "the rest": 6}, "states_at_the_fermi_level_per_eV_per_atom_of_its_element": {"Sr 4d": 0.1, "Rh 4d": 0.49, "Ga 4s": 0.025, "Ga 4p": 0.12}}, "ground_state": {"method": "r²SCAN", "program": "our DFT code", "energy_above_hull_meV_per_atom": 0, "magnetic_order": "none"}, "notes_on_the_results": {"notes": ["Within 1.5 eV of the Fermi level the density of states, per eV and atom and averaged over about 0.1 eV, is highest (2.22) at −0.65 eV. Within 1.5 eV of the Fermi level it is lowest (0.31) at the upper end of that range."]}, "run_times": {"this_property": ["Our DFT code, r²SCAN single point with density of states, 2 runs (12 atoms, 8×8×8 k-mesh, 14×14×14 k-mesh for the density of states): 39 to 42 s each on 16 vCPUs (AMD EPYC).", "Of these, the runs added for the analysis of the shells (methods run: r²SCAN) used 10 vCPU-minutes.", "Of these, the runs added for the analysis of the Fermi level (methods run: r²SCAN) used 11 vCPU-minutes.", "A calculation may also rest on runs that weren't added for it."]}}